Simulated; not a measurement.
{"series": "Capture at the (-2/-3) level of B_Ge in germanium, alone and with a neighbouring defect", "what_changes": "the neighbour", "about": "These values are gathered from the members' own records, and the series may have further members that aren't given here. A pair of members is compared in the methods that have both. The methods disagree on it if two put it in opposite orders, each by more than any stated margin, and it's otherwise too close to tell if one is within that margin. Signs are counted likewise. A percentage is null where the mean size is within the margin. Agreement between methods doesn't show that they're right.", "quantities": [{"quantity": "the level above the valence band, in eV", "methods_and_checks": ["DFT, in supercells of 120 to 224 sites, with the screened hybrid HSE06, r²SCAN with 1/ε∞ of exact exchange (DD-r²SCAN), the middle-range hybrid HISS and plain r²SCAN. Each has its own band edges and its own curves, along the line between the two charges' minima. A small v is a vacancy. HSE06's levels passed their lab check, missing 55 measured ones, mostly in Si, Ge and GaN, by 0.13 eV on average (10% of the gap), while HISS's and r²SCAN's failed it. HSE06's differences within a host missed by 0.14 eV, nearly their own mean size, its only three in oxides were about 0.4 eV too shallow, and no gate oxide or silicon nitride was checked."], "members": [{"member": "B_Ge–v_Ge", "note": "Its own record has further notes. It's outside the gap in r²SCAN.", "HSE06": 0.61, "DD-r²SCAN": 0.59, "HISS": 0.83, "r²SCAN": 0.49}, {"member": "B_Ge–N_Ge", "note": "-2 is never the stable charge. Its own record has further notes. In B_Ge–N_Ge(-3), N has left its site. Its -2 is a form that was reached from a neighbouring charge, 0.16 eV (20% of the gap) under the search's, and other members may have such a form uncounted. It's outside the gap in r²SCAN.", "HSE06": 0.65, "DD-r²SCAN": 0.61, "HISS": 0.85}], "agreement": {"margin": 0.03, "all methods": {"on_each_member's_sign": {"agree": 2, "disagree": 0}, "on_each_pair's_order": {"agree": 0, "disagree": 0, "too_close_to_tell": 1}}, "DD-r²SCAN against HSE06": {"on_each_member's_sign": {"agree": 2, "disagree": 0}, "on_each_pair's_order": {"agree": 0, "disagree": 0, "too_close_to_tell": 1}, "mean_difference": -0.03, "mean_absolute_difference_as_percent_of_the_mean_size": 4.8, "mean_absolute_difference_in_changes_between_members_as_percent_of_their_mean_size": 50.0}, "HISS against HSE06": {"on_each_member's_sign": {"agree": 2, "disagree": 0}, "on_each_pair's_order": {"agree": 0, "disagree": 0, "too_close_to_tell": 1}, "mean_difference": 0.21, "mean_absolute_difference_as_percent_of_the_mean_size": 33.3, "mean_absolute_difference_in_changes_between_members_as_percent_of_their_mean_size": 50.0}}}, {"quantity": "the mean of the two charges' relaxation energies, in eV", "methods_and_checks": ["DFT, in supercells of 120 to 224 sites, with the screened hybrid HSE06, r²SCAN with 1/ε∞ of exact exchange (DD-r²SCAN), the middle-range hybrid HISS and plain r²SCAN. Each has its own band edges and its own curves, along the line between the two charges' minima. A small v is a vacancy. These missed their lab check: 20 in HSE06, mostly in GaN, were too large by 0.17 eV on average (53% of their mean), as an offset and not a factor, though changes within a host were good to 28%."], "members": [{"member": "B_Ge–v_Ge", "note": "Its own record has further notes."}, {"member": "B_Ge–N_Ge", "note": "-2 is never the stable charge. Its own record has further notes. In B_Ge–N_Ge(-3), N has left its site. Its -2 is a form that was reached from a neighbouring charge, 0.16 eV (20% of the gap) under the search's, and other members may have such a form uncounted."}]}, {"quantity": "the classical barrier to capturing an electron, in eV, where the level is in the gap and the curves give one under 2.5", "methods_and_checks": ["DFT, in supercells of 120 to 224 sites, with the screened hybrid HSE06, r²SCAN with 1/ε∞ of exact exchange (DD-r²SCAN), the middle-range hybrid HISS and plain r²SCAN. Each has its own band edges and its own curves, along the line between the two charges' minima. A small v is a vacancy. These missed their lab check: half of 16 in HSE06 were 0.12 to 2.3 eV where the measured activation energy is under 0.09, so a high one doesn't show that the real capture is slow."], "members": [{"member": "B_Ge–v_Ge", "note": "Its own record has further notes.", "DD-r²SCAN": 0.01, "HISS": 0.01}, {"member": "B_Ge–N_Ge", "note": "-2 is never the stable charge. Its own record has further notes. In B_Ge–N_Ge(-3), N has left its site. Its -2 is a form that was reached from a neighbouring charge, 0.16 eV (20% of the gap) under the search's, and other members may have such a form uncounted. HSE06's rests on an extended curve.", "HSE06": 0.0, "DD-r²SCAN": 0.0, "HISS": 0.03}]}, {"quantity": "the classical barrier to capturing a hole, in eV, where the level is in the gap and the curves give one under 2.5"}]}